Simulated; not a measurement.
{"property": "hyperfine couplings of a paramagnetic defect, as ESR and ENDOR would see them", "host": "θ-Al₂O₃", "formula": "Al2O3", "defect": "a vacancy of Al next to a vacancy of O", "symbol": "v_Al–v_O", "charge": 0, "spin_S": "1/2", "lies_on": "site 1 of Al's 2 kinds (4 O at a mean 1.77 Å in the crystal) and site 1 of O's 3 kinds (3 Al at a mean 1.83 Å in the crystal)", "method": "Every coupling is calculated by DFT, and not measured, in the plane-wave PAW program VASP 6.6.1 (a patched build), with the tensors as in Szász, Hornos, Marsman and Gali (Phys. Rev. B 88, 075202). Each is under its method's name: the screened hybrid HSE06; DD-PBE0, an unscreened hybrid with a share of 1/ε∞ = 0.332 of exact exchange (with ε∞ from r²SCAN in our DFT code); the meta-GGA r²SCAN; or the GGA PBEsol. With less exact exchange a trapped carrier tends to spread further. The cell has 190 sites, on r²SCAN's lattice from our DFT code, with the Γ point alone, a cutoff of 400 eV and the PAW files Al_GW and O. The starting structure and the spin came from an earlier search over sites, shapes and spins, in r²SCAN and HSE06 in our DFT code. HSE06 relaxed it at that spin, aiming at forces under 0.05 eV/Å. Each method was then made self-consistent at that one structure and spin, from HSE06's orbitals. The contact term includes VASP's perturbative term for the core's polarisation at O, which VASP finds with a GGA's potential in every method. It leaves out the frozen core's polarisation at Al. The calculation is scalar-relativistic, with no spin–orbit coupling, and so has no g shift and no orbital term. It has no vibrations either. Nuclear spins, moments and abundances are from EasySpin's table, after Stone (IAEA INDC(NDS)-0658 and 0650).", "lab_check": "For nuclei other than transition-metal guests' own, the method passed its check against 73 measured couplings of 45 centres: HSE06's median error in a coupling's size was 7%, with 65 within 30%. DD-PBE0's was 7%, r²SCAN's 10% and PBEsol's 19%. HSE06's median error in 16 measured quadrupole couplings' sizes was 8%, and 58 of 71 centres had the point group of their source's model. Signs weren't checked, and many of the measured values were read from abstracts or from others' tables. Another 8 measured centres have no finished calculation.", "known_error": "In tests in HSE06 on a few centres, the largest coupling of the atom with the most spin changed by up to 7% in a cell twice as large (5 centres, in SiC, AlN, Si₃N₄ and HfO₂), by up to 3% with a higher cutoff and finer grids (9 centres), and by under 1% when relaxed further (10). In the first two of those tests, weaker couplings changed by up to 11% and 6%. All of those were at the Γ point. For five more centres in smaller cells of InGaZnO₄, In₂O₃ and ZnO, three of them at a mean-value point, the higher cutoff and finer grids changed none by over 4%. In narrower gaps the spin reaches further, and the errors are larger: for Se⁺ in Si, in PBEsol, 512 sites on a mesh changed the nearest Si's coupling by about 20%, and a weaker one by over a factor of two. Each PAW file was tested on a few small radicals or free ions, against all-electron X2C in PySCF in the same functional, with the coupling's operator by our own code. Each isotope below has VASP's error in a for the worst test with s-like spin, and for the worst with pure p or d spin, whose a comes from polarisation alone, where there was such a test. Those errors are percentages of the all-electron HSE06 value, and a positive one lies on the side away from zero. With p or d spin, much of r²SCAN's and PBEsol's difference from HSE06 in a is this error in the core's treatment, so b and the atoms' spins compare the functionals more fairly. The field gradients weren't tested in that way. Quadrupole couplings of B, Zn, Ga, Ge and In may be somewhat off. Searching 61 defects again, with three times the random moves, found a lower state at 7 of their 183 stable charges (4%).", "definitions": "Couplings are for H = S·A·I, with the state's whole spin S, and include the sign of the isotope's magnetic moment. The isotropic part a is the contact term. The axial part b is half of the dipolar principal value of largest size, so an axial tensor has a + 2b along its axis and a − b across it. At g = 2, 28.0 MHz splits a line by 1 mT. Vzz is the electric field gradient's principal value of largest size, and η is |Vxx − Vyy|/|Vzz|. In the methods other than HSE06, b and Vzz are from the principal values whose axes lie nearest to HSE06's. An atom's spin is the net spin, in electrons, of all the space that is nearer to it than to any other atom, so a vacancy's is shared among its neighbours. The parts by angular momentum are those within its PAW sphere, which misses much of a diffuse orbital and can take in some of a neighbour's. Places are in Å from the defect's middle. They and the axes are in the Cartesian frame of the primitive cell below. A small v is a vacancy.", "notes": ["The quadrupole coupling of Al may be somewhat too small, through its PAW file."], "structure_in_HSE06": {"in_words": "One Al lies between the sites, with 6 O at 1.88 to 1.96 Å. A 4-fold site of Al is empty, 1.74 Å from the Al. A 3-fold site of O is empty, 3.48 Å from the Al. A 4-fold site of Al is empty, 1.75 Å from the Al. A host's atom between the sites, with an empty site beside it, has sometimes just swung aside, with its bonds whole.", "atoms_as_element_x_y_z_spin": ["Al 0.27 0.00 0.83 0.00", "O 0.59 -1.37 -0.43 0.00", "O 0.59 1.37 -0.44 0.00", "O -0.07 -1.38 2.07 0.01", "O -0.07 1.38 2.07 0.01", "O 1.42 -0.02 4.24 0.90", "O -1.68 0.00 0.62 0.00", "O 2.21 0.00 1.03 0.00", "Al -0.43 -1.64 -3.82 0.00", "Al -0.42 1.66 -3.81 0.00", "O -0.31 0.00 -4.87 0.00"]}, "spin_on_all_atoms_by_element": {"HSE06": {"Al": -0.01, "O": 1.01}, "DD-PBE0": {"Al": -0.01, "O": 1.01}, "r²SCAN": {"Al": -0.01, "O": 1.01}, "PBEsol": {"Al": -0.01, "O": 1.01}}, "isotopes": {"²⁷Al": {"I": "5/2", "γ/2π_MHz/T": 11.103, "Q_barn": 0.1466, "natural_abundance_percent": 100.0, "tests_on_radicals": {"with s-like spin": {"all_electron_a_in_HSE06_MHz": 640, "VASP's_error_percent": {"HSE06": -1, "r²SCAN": -5, "PBEsol": 0}}, "with pure p spin": {"all_electron_a_in_HSE06_MHz": -118, "VASP's_error_percent": {"HSE06": 4, "r²SCAN": 11, "PBEsol": -4}}, "VASP's_error_in_b_in_HSE06_percent": 0}}, "¹⁷O": {"I": "5/2", "γ/2π_MHz/T": -5.774, "Q_barn": -0.0256, "natural_abundance_percent": 0.038, "tests_on_radicals": {"with s-like spin": {"all_electron_a_in_HSE06_MHz": -275, "VASP's_error_percent": {"HSE06": 3, "r²SCAN": 15, "PBEsol": 6}}, "with pure p spin": {"all_electron_a_in_HSE06_MHz": -58.8, "VASP's_error_percent": {"HSE06": 5, "r²SCAN": 69, "PBEsol": 19}}, "VASP's_error_in_b_in_HSE06_percent": 2}}}, "about_the_shells": "No symmetry was imposed on the runs. The approximate point group has those of the crystal's operations that keep the nearby atoms within 0.07 Å (0.2 Å in a flexible network, if its bonds match), and the main spins and their couplings within 15%, in HSE06 or on a mesh if one was run. Spins and tensors are averaged over it, since the supercell and its k-point often have less symmetry than the defect. Where they split like nuclei by more than that, the group found is too low. A shell is the nuclei of one element that lie about as far from the defect's middle and whose principal values match within about 5% of the largest, by symmetry or by chance. Its values are their mean, and its place, neighbours and axis are those of one of them. Only the defect's own atoms, those with the most spin and the most strongly coupled are given, and none that lies nearly as close to the defect's image in the next cell. The values are for one frozen structure, whose spin can be gathered on fewer atoms than ESR finds. A real centre that hops or tunnels between like distortions shows their average, and one on another of the host's sites may differ.", "approximate_point_group": "Cs", "shells": [{"nucleus": "²⁷Al", "count": 1, "role": "the defect's own", "place_Å": "0.27 0.00 0.83", "from_the_nearest_atom_with_the_most_spin_Å": 3.6, "neighbours": "6 O at 1.88 to 1.96 Å", "spin_on_each_atom": {"HSE06": 0.0, "DD-PBE0": 0.0, "r²SCAN": -0.001, "PBEsol": -0.001}, "isotropic_a_MHz": {"HSE06": -0.56, "DD-PBE0": -0.44, "r²SCAN": -1.42, "PBEsol": -3.53}, "axial_b_MHz": {"HSE06": 0.42, "DD-PBE0": 0.43, "r²SCAN": 0.4, "PBEsol": 0.34}, "principal_values_in_HSE06_MHz": [-0.99, -0.97, 0.28], "axis_of_b_in_HSE06": "0.27 0.00 0.96", "quadrupole_coupling_eQVzz/h_MHz": {"HSE06": 6.45, "DD-PBE0": 6.49, "r²SCAN": 6.12, "PBEsol": 6.14}, "η_in_HSE06": 0.45}, {"nucleus": "¹⁷O", "count": 1, "role": "the one with the most spin in HSE06", "place_Å": "1.42 -0.02 4.24", "neighbours": "2 Al at 1.89 Å", "spin_on_each_atom": {"HSE06": 0.899, "DD-PBE0": 0.919, "r²SCAN": 0.851, "PBEsol": 0.717}, "spin_in_its_sphere_in_HSE06": {"s": 0.013, "p": 0.711}, "isotropic_a_MHz": {"HSE06": -49.4, "DD-PBE0": -55.1, "r²SCAN": -102, "PBEsol": -30.1}, "core's_part_of_a_in_HSE06_MHz": 112, "axial_b_MHz": {"HSE06": -133, "DD-PBE0": -135, "r²SCAN": -128, "PBEsol": -106}, "principal_values_in_HSE06_MHz": [-316, 84.3, 83.2], "axis_of_b_in_HSE06": "0.82 0.00 0.58", "quadrupole_coupling_eQVzz/h_MHz": {"HSE06": -15.4, "DD-PBE0": -15.7, "r²SCAN": -14.5, "PBEsol": -11.6}, "η_in_HSE06": 0.23}, {"nucleus": "²⁷Al", "count": 2, "place_Å": "1.00 -1.52 5.32", "from_the_nearest_atom_with_the_most_spin_Å": 1.89, "neighbours": "6 O at 1.85 to 2.04 Å", "spin_on_each_atom": {"HSE06": -0.005, "DD-PBE0": -0.005, "r²SCAN": -0.006, "PBEsol": -0.004}, "spin_in_its_sphere_in_HSE06": {"s": -0.003, "p": -0.005}, "isotropic_a_MHz": {"HSE06": -24.6, "DD-PBE0": -25.0, "r²SCAN": -24.8, "PBEsol": -22.8}, "axial_b_MHz": {"HSE06": 1.23, "DD-PBE0": 1.23, "r²SCAN": 1.06, "PBEsol": 1.01}, "principal_values_in_HSE06_MHz": [-26.0, -25.8, -22.2], "axis_of_b_in_HSE06": "0.28 0.81 -0.52", "quadrupole_coupling_eQVzz/h_MHz": {"HSE06": 3.43, "DD-PBE0": 3.49, "r²SCAN": 3.19, "PBEsol": 3.28}, "η_in_HSE06": 0.2}, {"nucleus": "¹⁷O", "count": 2, "place_Å": "2.85 -1.45 5.89", "from_the_nearest_atom_with_the_most_spin_Å": 2.61, "neighbours": "4 Al at 1.81 to 2.03 Å", "spin_on_each_atom": {"HSE06": 0.029, "DD-PBE0": 0.026, "r²SCAN": 0.034, "PBEsol": 0.039}, "spin_in_its_sphere_in_HSE06": {"s": 0.001, "p": 0.025}, "isotropic_a_MHz": {"HSE06": -7.38, "DD-PBE0": -7.94, "r²SCAN": -8.78, "PBEsol": -5.2}, "core's_part_of_a_in_HSE06_MHz": 4.21, "axial_b_MHz": {"HSE06": -5.52, "DD-PBE0": -5.03, "r²SCAN": -6.36, "PBEsol": -6.7}, "principal_values_in_HSE06_MHz": [-18.4, -1.88, -1.83], "axis_of_b_in_HSE06": "0.49 -0.55 0.67", "quadrupole_coupling_eQVzz/h_MHz": {"HSE06": -0.99, "DD-PBE0": -1.0, "r²SCAN": -0.93, "PBEsol": -0.91}, "η_in_HSE06": 0.61}, {"nucleus": "²⁷Al", "count": 2, "place_Å": "4.16 -1.47 4.65", "from_the_nearest_atom_with_the_most_spin_Å": 3.13, "neighbours": "4 O at 1.75 to 1.81 Å", "spin_on_each_atom": {"HSE06": -0.001, "DD-PBE0": -0.001, "r²SCAN": -0.001, "PBEsol": -0.001}, "isotropic_a_MHz": {"HSE06": -1.05, "DD-PBE0": -1.04, "r²SCAN": -1.11, "PBEsol": -1.21}, "axial_b_MHz": {"HSE06": 0.58, "DD-PBE0": 0.59, "r²SCAN": 0.56, "PBEsol": 0.49}, "principal_values_in_HSE06_MHz": [-1.65, -1.6, 0.11], "axis_of_b_in_HSE06": "0.88 -0.48 0.08", "quadrupole_coupling_eQVzz/h_MHz": {"HSE06": 5.82, "DD-PBE0": 5.85, "r²SCAN": 5.58, "PBEsol": 5.68}, "η_in_HSE06": 0.47}, {"nucleus": "²⁷Al", "count": 2, "place_Å": "-1.75 -2.93 4.68", "from_the_nearest_atom_with_the_most_spin_Å": 4.32, "neighbours": "4 O at 1.75 to 1.80 Å", "spin_on_each_atom": {"HSE06": 0.0, "DD-PBE0": 0.0, "r²SCAN": 0.0, "PBEsol": 0.001}, "isotropic_a_MHz": {"HSE06": 0.6, "DD-PBE0": 0.56, "r²SCAN": 0.63, "PBEsol": 0.64}, "axial_b_MHz": {"HSE06": 0.33, "DD-PBE0": 0.32, "r²SCAN": 0.33, "PBEsol": 0.32}, "principal_values_in_HSE06_MHz": [1.25, 0.3, 0.24], "axis_of_b_in_HSE06": "0.64 0.76 0.05", "quadrupole_coupling_eQVzz/h_MHz": {"HSE06": 5.51, "DD-PBE0": 5.54, "r²SCAN": 5.28, "PBEsol": 5.43}, "η_in_HSE06": 0.76}, {"nucleus": "²⁷Al", "count": 2, "place_Å": "0.92 2.76 2.40", "from_the_nearest_atom_with_the_most_spin_Å": 3.37, "neighbours": "4 O at 1.73 to 1.80 Å", "spin_on_each_atom": {"HSE06": 0.0, "DD-PBE0": 0.0, "r²SCAN": 0.0, "PBEsol": 0.0}, "isotropic_a_MHz": {"HSE06": -0.51, "DD-PBE0": -0.41, "r²SCAN": -1.1, "PBEsol": -2.13}, "axial_b_MHz": {"HSE06": 0.48, "DD-PBE0": 0.49, "r²SCAN": 0.46, "PBEsol": 0.38}, "principal_values_in_HSE06_MHz": [-1.03, -0.95, 0.45], "axis_of_b_in_HSE06": "-0.10 0.84 -0.54", "quadrupole_coupling_eQVzz/h_MHz": {"HSE06": 7.82, "DD-PBE0": 7.87, "r²SCAN": 7.51, "PBEsol": 7.61}, "η_in_HSE06": 0.47}, {"nucleus": "²⁷Al", "count": 1, "place_Å": "-1.76 -0.01 4.69", "from_the_nearest_atom_with_the_most_spin_Å": 3.21, "neighbours": "4 O at 1.73 to 1.80 Å", "spin_on_each_atom": {"HSE06": -0.001, "DD-PBE0": -0.001, "r²SCAN": -0.001, "PBEsol": -0.001}, "isotropic_a_MHz": {"HSE06": -0.4, "DD-PBE0": -0.39, "r²SCAN": -0.45, "PBEsol": -0.8}, "axial_b_MHz": {"HSE06": 0.59, "DD-PBE0": 0.6, "r²SCAN": 0.56, "PBEsol": 0.47}, "principal_values_in_HSE06_MHz": [-1.0, -0.97, 0.79], "axis_of_b_in_HSE06": "0.99 0.00 -0.17", "quadrupole_coupling_eQVzz/h_MHz": {"HSE06": -5.29, "DD-PBE0": -5.32, "r²SCAN": -5.1, "PBEsol": -5.03}, "η_in_HSE06": 0.94}], "agreement_between_methods": {"about": "Each is against HSE06. The overlap is 1 − Σ|s − s′|/Σ(|s| + |s′|) over all atoms, and is 1 where their spins are the same. The counts and the mean are over the shells above that have a principal value of 5 MHz or more in HSE06, and the mean is of the changes' sizes, in the principal value whose axis lies nearest to that of HSE06's largest.", "DD-PBE0": {"overlap_of_the_atoms'_spins": 0.98, "shells_with_the_same_sign_of_a": "3 of 3", "same_strongest_shell": true, "mean_change_in_the_largest_principal_value_percent": 2}, "r²SCAN": {"overlap_of_the_atoms'_spins": 0.95, "shells_with_the_same_sign_of_a": "3 of 3", "same_strongest_shell": true, "mean_change_in_the_largest_principal_value_percent": 10}, "PBEsol": {"overlap_of_the_atoms'_spins": 0.82, "shells_with_the_same_sign_of_a": "3 of 3", "same_strongest_shell": true, "mean_change_in_the_largest_principal_value_percent": 11}}, "host_crystal": {"space_group": "C2/m", "primitive_cell_Å": ["0.0000 2.9100 0.0000", "-1.3533 0.0000 5.4554", "5.9045 -1.4550 -0.0128"], "supercell_matrix": [[4, -1, 0], [1, -1, -2], [3, 2, 1]], "nearest_image_Å": 12.9}, "run_times": ["a rough start in PBEsol or PBEsol+U, an HSE06 relaxation, and the couplings in HSE06 and then in the three other methods, in VASP (188 atoms): 3,313 s on 16 vCPUs (AMD EPYC)."]}